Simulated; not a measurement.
{"series": "an adatom's exchange into the top layer, as the dopant changes (its sublattice: anion sites; crystal: GaP; face: (110); cover: none)", "what_changes": "the dopant", "about": "These values are gathered from the members' own records, and the series may have further members that aren't given here. A pair of members is compared in the methods that have both. The methods disagree on it if two put it in opposite orders, each by more than any stated margin, and it's otherwise too close to tell if one is within that margin. Signs are counted likewise. A percentage is null where the mean size is within the margin. Agreement between methods doesn't show that they're right.", "quantities": [{"quantity": "the barrier from the lowest earlier minimum on the surface to the saddle, in eV"}, {"quantity": "the largest rise on the whole way from the reactants to the products, any desorption included, in eV"}, {"quantity": "the reaction energy, in eV", "methods_and_checks": ["Plane-wave PAW DFT on slabs in the DFT code, with no zero-point terms. A learned potential proposed the structures, r²SCAN+rVV10 converged them, and any other method is a single point on those. This sort of step hasn't been checked against measurements. Where 17 of our saddles' energies from the gas were set against experiments, mostly for small molecules on silicon and metals, r²SCAN+rVV10 was off by 0.38 eV on average (70% of their mean size), and too low in 16. On the same structures the error was 0.30 eV (55%) in rev-vdW-DF2, 0.28 eV (51%) in RPBE. RPBE has no dispersion term, so can put a state that dispersion binds, as it does a large adsorbed molecule, far too high. The methods' agreement is therefore also counted without it."], "members": [{"member": "As", "r²SCAN+rVV10": 0.13, "HSE06-D3(BJ)": 0.16, "rev-vdW-DF2": 0.22, "RPBE": 0.2}, {"member": "Bi", "note": "Its own record lists a doubt. ", "r²SCAN+rVV10": 0.9, "HSE06-D3(BJ)": 0.9, "rev-vdW-DF2": 0.75, "RPBE": 0.79}, {"member": "N", "r²SCAN+rVV10": -0.26, "HSE06-D3(BJ)": -0.22, "rev-vdW-DF2": -0.25, "RPBE": -0.27}, {"member": "Te", "r²SCAN+rVV10": 0.26, "HSE06-D3(BJ)": 0.25, "rev-vdW-DF2": 0.22, "RPBE": 0.25, "ωB97M-V": 0.36}], "agreement": {"margin": 0.03, "all methods but RPBE": {"on_each_member's_sign": {"agree": 4, "disagree": 0}, "on_each_pair's_order": {"agree": 5, "disagree": 0, "too_close_to_tell": 1}}, "all methods": {"on_each_member's_sign": {"agree": 4, "disagree": 0}, "on_each_pair's_order": {"agree": 5, "disagree": 0, "too_close_to_tell": 1}}, "HSE06-D3(BJ) against r²SCAN+rVV10": {"on_each_member's_sign": {"agree": 4, "disagree": 0}, "on_each_pair's_order": {"agree": 6, "disagree": 0}, "mean_difference": 0.015, "mean_absolute_difference_as_percent_of_the_mean_size": 5.2, "mean_absolute_difference_in_changes_between_members_as_percent_of_their_mean_size": 5.0}, "rev-vdW-DF2 against r²SCAN+rVV10": {"on_each_member's_sign": {"agree": 4, "disagree": 0}, "on_each_pair's_order": {"agree": 5, "disagree": 0, "too_close_to_tell": 1}, "mean_difference": -0.0225, "mean_absolute_difference_as_percent_of_the_mean_size": 18.7, "mean_absolute_difference_in_changes_between_members_as_percent_of_their_mean_size": 21.3}, "RPBE against r²SCAN+rVV10": {"on_each_member's_sign": {"agree": 4, "disagree": 0}, "on_each_pair's_order": {"agree": 6, "disagree": 0}, "mean_difference": -0.015, "mean_absolute_difference_as_percent_of_the_mean_size": 12.9, "mean_absolute_difference_in_changes_between_members_as_percent_of_their_mean_size": 15.0}}}]}